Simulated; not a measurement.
{"formula": "Rh2AuIn", "space_group": "Fm-3m", "property": "relaxed structure and formation energy", "method": {"name": "r²SCAN", "program": "our DFT code", "known_error": "On alloys and other crystals with few anions or none in our tests, it missed measured formation enthalpies by 0.05 eV per atom and volumes by 1.5% on average. Its competing phases and elements may have used any of our builds. Put on one zero, their energies agreed within 0.13 meV per atom in nine of ten, but about one magnetic run in fifty ended in another state."}, "notes": ["A learned potential took the relaxation's first steps, and DFT finished it. No distortion of lower symmetry was looked for, except any that an order of spins or orbitals brings, so the crystal may be unstable against one.", "The values with spin–orbit coupling rest on a further run, with no atom moved and the spins started along c. All the others leave it out. In our tests on six compounds, our DFT code and VASP differed by 0.01 eV per atom on average in the coupling's effect on the formation energy.", "The hull is built from a list of measured and predicted phases of these elements, in the same method. Most of those were relaxed by a learned potential and then loosely by DFT, which in a few left the potential's cell as it was.", "In our tests the cohesive energies of 22 transition metals missed by 0.4 eV per atom on average, and a compound carries its elements' errors in proportion.", "The states at the Fermi level are averaged over about 0.1 eV.", "The formation energy is relative to fcc Rh, fcc Au and tetragonal In.", "Our list of phases has no other structure of this formula, so none was compared.", "The magnetic orders were compared without spin–orbit coupling, which is strong on Rh, and can change which is lowest."], "caution": "Some of these results are doubtful; see the notes after them.", "values": {"formation_energy_eV_per_atom": -0.165, "energy_above_hull_meV_per_atom": 101, "cohesive_energy_eV_per_atom": 4.34, "band_gap_eV": 0.0, "states_at_fermi_level_per_eV_per_atom": 1.02, "unenhanced_sommerfeld_coefficient_mJ_per_K2_per_mol_of_atoms": 2.41, "density_g_per_cm3": 13.34, "volume_Å3_per_atom": 16.1, "magnetic_order": "ferromagnetic", "kind_of_order_is_decided_in_this_method": true, "net_moment_μB_per_formula_unit": 0.69, "formation_energy_with_spin_orbit_eV_per_atom": -0.176, "band_gap_with_spin_orbit_eV": 0.0, "states_at_fermi_level_with_spin_orbit_per_eV_per_atom": 1.02, "dimensions_of_bonding": 3, "is_polar": false, "nearest_neighbours_Å": {"Rh–Au": 2.76, "Rh–In": 2.76}, "neighbours": {"Rh": "4 Au at 2.76 Å, 4 In at 2.76 Å and 6 Rh at 3.18 Å", "Au": "8 Rh at 2.76 Å and 6 In at 3.18 Å", "In": "8 Rh at 2.76 Å and 6 Au at 3.18 Å"}, "lowest_mixture_of_other_formulas": [{"formula": "Rh6AuIn5", "space_group": "Cmmm", "share_of_atoms": 0.6, "formation_energy_eV_per_atom": -0.443, "structure_is_from": "Alexandria"}, {"formula": "Au", "share_of_atoms": 0.2}, {"formula": "Rh", "share_of_atoms": 0.2}], "energy_above_that_mixture_meV_per_atom": 101}, "structure": {"cell": {"a": 6.363}, "sites": [["Rh", "8c", 0.25, 0.25, 0.25], ["Au", "4a", 0, 0, 0], ["In", "4b", 0.5, 0.5, 0.5]], "relaxed_in": "r²SCAN", "before_relaxation": {"source": "a calculated one from the Alexandria database", "space_group": "Fm-3m", "cell": {"a": 6.427}, "sites": [["Rh", "8c", 0.25, 0.25, 0.25], ["Au", "4a", 0, 0, 0], ["In", "4b", 0.5, 0.5, 0.5]]}}, "notes_on_the_results": {"notes": ["DFT often gives a metal weak moments that the real one lacks, so this one's may not be real."]}, "run_times": {"relaxation_and_ground_state": ["The learned potential PET-MAD, first guess at the structure, which DFT may not use (4 atoms): 10 s on 4 vCPUs (AMD EPYC).", "Our DFT code, r²SCAN single point, 3 runs (4 atoms): from 4 s (8×8×8 k-mesh, light settings) to 7 s (8×8×8 k-mesh, spin-polarised, light settings) on 4 vCPUs (Intel Xeon), summing to 16 s.", "Our DFT code, r²SCAN relaxation, 2 runs (4 atoms): 12 s (8×8×8 k-mesh, spin-polarised, 4 steps) and 16 s (15×15×15 k-mesh, 5 steps) on 4 vCPUs (Intel Xeon).", "Our DFT code, r²SCAN relaxation (4 atoms, 15×15×15 k-mesh, spin-polarised, 4 steps): 9 s on 16 vCPUs (Intel Xeon).", "Our DFT code, r²SCAN single point, 5 runs (spin-polarised, light settings): from 23 s (4 atoms, 8×8×8 k-mesh) to 99 s (8 atoms, 256 k-points) on 4 vCPUs (Intel Xeon), summing to 4.2 min.", "Our DFT code, r²SCAN single point with band energies (4 atoms, 15×15×15 k-mesh, bands at 132 k-points, spin-polarised): 20 s on 4 vCPUs (Intel Xeon).", "Our DFT code, r²SCAN single point with density of states (4 atoms, 13×13×13 k-mesh, spin-polarised): 17 s on 4 vCPUs (Intel Xeon).", "Our DFT code, r²SCAN+SOC single point with density of states (4 atoms, 13×13×13 k-mesh): 31 s on 16 vCPUs (Intel Xeon).", "Together these used 34 vCPU-minutes."]}}